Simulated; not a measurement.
{"formula": "Ca2RuH6", "space_group": "Fm-3m", "property": "Seebeck coefficient against doping and temperature", "of": {"carriers": "holes"}, "method": {"name": "Boltzmann equation at a constant relaxation time, on HSE06's bands with spin–orbit coupling, as our own script fitted them to its levels and r²SCAN's", "program": "The DFT code and BoltzTraP2 26.3.1", "known_error": "In our only tests with gaps over 1 eV in r²SCAN, on three oxides and TiCoSb, whose gaps reach 2.2 eV, it fell short of all 14 measured coefficients, typically by a third."}, "notes": ["BoltzTraP2 interpolated the bands from 69 k-points that symmetry leaves distinct, and misses further points near the edges by about 1 meV.", "Each mass is that of one parabolic band with as many holes and the same conductivity or Seebeck coefficient.", "While one sign of carrier conducts, the coefficient depends on how the relaxation time changes with energy, and not on its length. The second set of values has scattering in proportion to the density of states, which in doped crystals missed measurements by more, nearly always falling short, and sometimes had the wrong sign.", "Doping only moves the Fermi level in the static crystal's bands, which is crude at 10²¹ per cm³. Phonon drag and polarons are left out, and whether the crystal can be so doped or so heated isn't calculated.", "The remaining notes are on the crystal's structure and ground state.", "The gap in r²SCAN is typically 20 to 30% too narrow, by our tests."], "caution": "Some of these results are doubtful; see the notes after them.", "values": {"net_doping_per_cm3": [1e+18, 1e+19, 1e+20, 1e+21], "seebeck_coefficient_microvolt_per_K": {"300 K": [851, 653, 454, 253], "600 K": [891, 692, 494, 295], "900 K": [944, 746, 547, 350]}, "seebeck_coefficient_with_scattering_by_density_of_states_microvolt_per_K": {"300 K": [845, 647, 448, 249], "600 K": [902, 706, 508, 310], "900 K": [1007, 808, 610, 415]}, "conductivity_over_relaxation_time_1e18_per_ohm_m_s": {"300 K": [0.0014, 0.014, 0.13, 1.3], "600 K": [0.00085, 0.0085, 0.085, 0.82], "900 K": [0.00068, 0.0068, 0.068, 0.67]}, "fermi_level_below_the_valence_band_top_eV": {"300 K": [-0.21, -0.15, -0.1, -0.03], "600 K": [-0.47, -0.35, -0.23, -0.11], "900 K": [-0.73, -0.55, -0.37, -0.19]}, "conductivity_mass_in_electron_masses": {"300 K": [21, 21, 21, 22], "600 K": [33, 33, 33, 34], "900 K": [41, 41, 41, 42]}, "seebeck_mass_in_electron_masses": {"300 K": [16, 16, 16, 15], "600 K": [11, 11, 11, 11], "900 K": [11, 11, 11, 11]}, "highest_power_factor_over_relaxation_time_1e10_W_per_m_K2_s": {"300 K": 8.4, "600 K": 7.2, "900 K": 8.2}, "doping_at_that_power_factor_per_cm3": {"300 K": 1e+21, "600 K": 1e+21, "900 K": 1e+21}, "seebeck_coefficient_at_that_power_factor_microvolt_per_K": {"300 K": 253, "600 K": 295, "900 K": 350}, "gap_of_these_bands_eV": 3.84}, "structure": {"cell": {"a": 7.186}, "sites": [["Ca", "8c", 0.25, 0.25, 0.25], ["Ru", "4a", 0, 0, 0], ["H", "24e", 0.237, 0, 0]], "relaxed_in": "r²SCAN", "starting_structure": "a calculated one from the Materials Project"}, "ground_state": {"method": "r²SCAN", "program": "dft", "energy_above_hull_meV_per_atom": 0, "magnetic_order": "none"}, "notes_on_the_results": {"notes": ["The holes are so heavy that they may hop rather than move in bands, which the calculation assumes.", "The bands are r²SCAN's, corrected by a fit to HSE06's own levels at 56 k-points. Near the edges the fit misses a point that is left out of it by about 1 meV, on average.", "The bands have a gap of 3.84 eV, against a gap of 2.78 eV in r²SCAN with spin–orbit coupling.", "Within 0.3 eV of their top, the valence bands have maxima at X (3 valleys), at X (3 valleys, 0.15 eV lower), at W (one valley, 0.27 eV lower) and at Γ (one valley, 0.29 eV lower). Valleys with a barrier of under 15 meV between them count as one.", "The highest power factor is sought among the dopings of 10¹⁷ to 10²¹ per cm³ that give the coefficient the carriers' own sign, and leave the Fermi level within 0.5 eV of the gap. At 300, 600 and 900 K it is still rising at one of those limits."]}, "run_times": {"this_property": ["r²SCAN+SOC single point with band energies, 3 runs (9 atoms, 5×5×5 k-mesh): from 8 s (bands at 8 k-points) to 9 s (bands at 18 k-points) on 4 vCPUs (AMD EPYC), summing to 26 s.", "r²SCAN+SOC single point with band energies (9 atoms, 5×5×5 k-mesh, bands at 53 k-points): 7 s on 16 vCPUs (AMD EPYC).", "Gaussian-process model of a hybrid's correction to the bands, 3 runs: 1 to 2 s each on 4 vCPUs (AMD EPYC), summing to 4 s.", "HSE06+SOC single point with band energies, 2 runs (9 atoms, 4×4×4 k-mesh, light settings): 17 s (bands at 28 k-points) and 34 s (bands at 20 k-points) on 16 vCPUs (AMD EPYC).", "BoltzTraP2, band interpolation and Boltzmann transport (9 atoms, 5 bands, 69 irreducible k-points): 7 s on 4 vCPUs (AMD EPYC).", "BoltzTraP2, band interpolation and search for valleys (9 atoms, 5 bands, 69 irreducible k-points): 4 s on 4 vCPUs (AMD EPYC).", "Together these used 18 vCPU-minutes."]}}